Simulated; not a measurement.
{"material": "Re(0001) on NbN(001) (rock salt structure)", "family": "metal films on conducting carbides and nitrides", "design": {"metal": "Re(0001)", "substrate": "NbN(001)"}, "interface": "Re(0001) on NbN(001) (rock salt structure)", "metal_structure": "hcp", "model": "A clean film on a clean face, at 0 K. It is strained to a common cell with at least six of its atoms to a layer, and never to a smaller one or a multiple of that, even where the two lattices match, so it usually meets the face at many different sites. The work of adhesion is the work to part them, or twice the metal's surface energy if that is less. The contact angle follows from it by the Young–Dupré equation.", "method": "r²SCAN+rVV10 with PAW at 450 eV, in the DFT code. The learned potential PET-MAD searched for the face's reconstruction and the film's placing, and DFT relaxed the lowest that it found, with the ceramic's lower half held and the film's outer layers rigid. There is no dipole correction. Each material's crystal and surface energy, and an insulator's band edges, were calculated once beforehand, and aren't among this design's timed runs.", "check_against_measurements": {"summary": "The work of adhesion was compared with published wetting, mostly read at second hand (Samsonov 1980, Xiao 1996, Nicholas 1998, Frage 2002, and others). Nearly all is of liquid drops, whose works were divided by 0.78, the median ratio of the liquids' measured tensions to the calculated surface energies. Only six pairs on these crystals were scored, too few for a verdict. Changes between Ag, Cu, Co and Ni on TiN were 0.89 J/m² off, against 1.68 for predicting none. The one change of substrate was 2.7 J/m² off, against a single doubtful angle for Co on ZrN, so the least change is supported only for a change of metal. On TiN and TiC, Ag, Cu, Co and Sn came out 0.5 to 1.2 J/m² too high. Pairs that reacted in the laboratory or were disputed were left out, though some are allowed here, such as Co on TiC. The angle was not scored, and the height is unchecked. Those six are all on the rock salt structure. Two that were found later, Cu on Mo₂C and Ag on Ti₂SnC, were missed by 0.1 and 0.2 J/m². The second was calculated to wet fully, so its value is just twice silver's surface energy. The other structures are unchecked, as are films of Sb, Bi and compounds.", "properties": {"work of adhesion": {"bar": "missed, with an error in a change of 1.30 J/m² where at most 0.45 was allowed, on 4 independent changes where 8 were needed", "least_change_taken_as_resolved": "1.5 J/m²"}}}, "work_of_adhesion_J_per_m2": 3.09, "work_to_part_J_per_m2": 3.09, "work_to_part_before_sides_relax_J_per_m2": 5.64, "work_to_part_by_PET_MAD_J_per_m2": 2.65, "contact_angle_degrees": 92, "metal_surface_energy_J_per_m2": 3.21, "ceramic_surface_energy_mean_of_both_faces_J_per_m2": 1.52, "first_layer_above_highest_ceramic_atom_angstrom": 2.26, "first_layer_to_nearest_ceramic_atom": {"Re–N": {"least_angstrom": 2.18, "mean_angstrom": 3.06}, "Re–Nb": {"least_angstrom": 2.58, "mean_angstrom": 2.73}}, "area_angstrom2": 96.9, "film_principal_strains": [0.0117, -0.0265], "angle_as_laid_between_film_shortest_in_plane_bond_and_face_shortest_repeat_degrees": 4.4, "k_mesh": [3, 3, 1], "structure_relaxed_by_PET_MAD": {"cell_angstrom": [[3.113, 9.34, 0.0], [-9.34, 3.113, 0.0], [0.0, 0.0, 27.237]], "elements": ["N", "N", "N", "N", "N", "N", "N", "N", "N", "N", "Nb", "Nb", "Nb", "Nb", "Nb", "Nb", "Nb", "Nb", "Nb", "Nb", "N", "N", "N", "N", "N", "N", "N", "N", "N", "N", "Nb", "Nb", "Nb", "Nb", "Nb", "Nb", "Nb", "Nb", "Nb", "Nb", "N", "N", "N", "N", "N", "N", "N", "N", "N", "N", "Nb", "Nb", "Nb", "Nb", "Nb", "Nb", "Nb", "Nb", "Nb", "Nb", "N", "N", "N", "N", "N", "N", "N", "N", "N", "N", "Nb", "Nb", "Nb", "Nb", "Nb", "Nb", "Nb", "Nb", "Nb", "Nb", "Re", "Re", "Re", "Re", "Re", "Re", "Re", "Re", "Re", "Re", "Re", "Re", "Re", "Re", "Re", "Re", "Re", "Re", "Re", "Re", "Re", "Re", "Re", "Re", "Re", "Re", "Re", "Re", "Re", "Re", "Re", "Re", "Re", "Re", "Re", "Re", "Re", "Re", "Re", "Re", "Re", "Re", "Re", "Re", "Re", "Re", "Re", "Re", "Re", "Re", "Re", "Re", "Re", "Re", "Re", "Re", "Re", "Re", "Re", "Re"], "positions_angstrom": [[-4.687, 4.677, 5.5], [-4.687, 7.791, 5.5], [-4.687, 10.904, 5.5], [-1.573, 4.677, 5.5], [-1.573, 7.791, 5.5], [-4.687, 1.564, 5.5], [-7.8, 4.677, 5.5], [1.54, 4.677, 5.5], [1.54, 7.791, 5.5], [-1.574, 1.564, 5.5], [-6.245, 3.12, 5.794], [-6.245, 6.233, 5.794], [-6.245, 9.346, 5.794], [-3.132, 3.12, 5.794], [-3.132, 6.233, 5.794], [-3.132, 9.346, 5.794], [-0.018, 0.006, 5.794], [-0.018, 3.12, 5.794], [-0.018, 6.233, 5.794], [-0.018, 9.346, 5.794], [-6.227, 3.114, 7.846], [-6.227, 6.227, 7.846], [-6.227, 9.34, 7.846], [-3.113, 3.114, 7.846], [-3.113, 6.227, 7.846], [-3.114, 9.34, 7.846], [-0.0, 0.0, 7.846], [0.0, 3.114, 7.846], [0.0, 6.227, 7.846], [-0.0, 9.34, 7.846], [-4.67, 4.67, 7.847], [-4.67, 7.784, 7.847], [-4.67, 10.897, 7.847], [-1.557, 4.67, 7.847], [-1.557, 7.784, 7.847], [-4.67, 1.557, 7.847], [-7.784, 4.67, 7.847], [1.557, 4.67, 7.847], [1.557, 7.784, 7.847], [-1.557, 1.557, 7.847], [-4.731, 4.622, 10.106], [-4.621, 7.837, 10.156], [-4.708, 10.823, 10.143], [-1.512, 4.736, 10.14], [-1.598, 7.724, 10.149], [-4.605, 1.601, 10.091], [-7.743, 4.724, 10.086], [1.483, 4.622, 10.151], [1.63, 7.824, 10.15], [-1.595, 1.493, 10.082], [-6.279, 3.053, 10.06], [-6.195, 6.289, 10.037], [-6.29, 9.271, 10.023], [-3.06, 3.164, 10.056], [-3.18, 6.162, 10.028], [-3.034, 9.402, 10.037], [0.096, 0.047, 10.061], [-0.097, 3.057, 10.053], [0.066, 6.292, 10.026], [-0.034, 9.283, 10.053], [-6.22, 3.095, 12.133], [-6.281, 6.238, 12.117], [-6.208, 9.334, 12.405], [-3.103, 3.118, 12.126], [-3.194, 6.201, 12.153], [-3.01, 9.367, 12.15], [-9.285, 3.122, 12.118], [-0.058, 3.099, 12.117], [-0.012, 6.229, 12.411], [0.043, 9.334, 12.12], [-4.839, 4.718, 12.676], [-4.628, 7.775, 12.62], [-4.521, 10.841, 12.662], [-1.691, 4.706, 12.658], [-1.59, 7.776, 12.632], [-4.5, 1.549, 12.748], [-7.854, 4.682, 12.75], [-7.813, 7.733, 12.58], [1.6, 7.816, 12.592], [-1.503, 1.556, 12.763], [-6.384, 9.227, 14.584], [-7.702, 11.745, 15.086], [-10.372, 11.916, 15.048], [-13.033, 12.113, 14.944], [-6.251, 13.977, 15.141], [-8.993, 14.149, 15.147], [-11.71, 14.404, 15.128], [-5.017, 11.572, 15.098], [-4.789, 16.227, 15.09], [-7.488, 16.38, 15.101], [-10.159, 16.61, 15.053], [-3.515, 13.781, 15.122], [-6.075, 18.726, 14.595], [-8.778, 18.927, 14.949], [-11.449, 19.137, 15.043], [-5.06, 9.864, 17.16], [-6.305, 12.375, 17.337], [-8.993, 12.566, 17.324], [-11.687, 12.775, 17.259], [-4.826, 14.67, 17.316], [-7.542, 14.87, 17.336], [-10.249, 15.087, 17.341], [-12.952, 15.293, 17.346], [-3.382, 16.987, 17.214], [-6.08, 17.197, 17.227], [-8.771, 17.375, 17.254], [-11.45, 17.575, 17.29], [-7.739, 10.055, 17.104], [-10.433, 10.27, 17.13], [-10.027, 19.866, 17.184], [-6.44, 9.194, 19.512], [-7.686, 11.684, 19.512], [-10.384, 11.892, 19.512], [-13.082, 12.1, 19.512], [-6.233, 13.968, 19.512], [-8.931, 14.175, 19.512], [-11.629, 14.383, 19.512], [-4.987, 11.477, 19.512], [-4.78, 16.251, 19.512], [-7.478, 16.458, 19.512], [-10.176, 16.666, 19.512], [-3.534, 13.76, 19.512], [-6.025, 18.742, 19.512], [-8.724, 18.949, 19.512], [-11.422, 19.157, 19.512], [-5.057, 9.886, 21.737], [-6.302, 12.376, 21.737], [-9.0, 12.584, 21.737], [-11.699, 12.792, 21.737], [-4.849, 14.66, 21.737], [-7.547, 14.867, 21.737], [-10.246, 15.075, 21.737], [-12.944, 15.282, 21.737], [-3.396, 16.943, 21.737], [-6.094, 17.15, 21.737], [-8.793, 17.358, 21.737], [-11.491, 17.565, 21.737], [-7.755, 10.093, 21.737], [-10.453, 10.301, 21.737], [-10.038, 19.849, 21.737]]}, "structure_relaxed_by_DFT": {"cell_angstrom": [[3.113, 9.34, 0.0], [-9.34, 3.113, 0.0], [0.0, 0.0, 27.237]], "elements": ["N", "N", "N", "N", "N", "N", "N", "N", "N", "N", "Nb", "Nb", "Nb", "Nb", "Nb", "Nb", "Nb", "Nb", "Nb", "Nb", "N", "N", "N", "N", "N", "N", "N", "N", "N", "N", "Nb", "Nb", "Nb", "Nb", "Nb", "Nb", "Nb", "Nb", "Nb", "Nb", "N", "N", "N", "N", "N", "N", "N", "N", "N", "N", "Nb", "Nb", "Nb", "Nb", "Nb", "Nb", "Nb", "Nb", "Nb", "Nb", "N", "N", "N", "N", "N", "N", "N", "N", "N", "N", "Nb", "Nb", "Nb", "Nb", "Nb", "Nb", "Nb", "Nb", "Nb", "Nb", "Re", "Re", "Re", "Re", "Re", "Re", "Re", "Re", "Re", "Re", "Re", "Re", "Re", "Re", "Re", "Re", "Re", "Re", "Re", "Re", "Re", "Re", "Re", "Re", "Re", "Re", "Re", "Re", "Re", "Re", "Re", "Re", "Re", "Re", "Re", "Re", "Re", "Re", "Re", "Re", "Re", "Re", "Re", "Re", "Re", "Re", "Re", "Re", "Re", "Re", "Re", "Re", "Re", "Re", "Re", "Re", "Re", "Re", "Re", "Re"], "positions_angstrom": [[-4.687, 4.677, 5.5], [-4.687, 7.791, 5.5], [-4.687, 10.904, 5.5], [-1.573, 4.677, 5.5], [-1.573, 7.791, 5.5], [-4.687, 1.564, 5.5], [-7.8, 4.677, 5.5], [1.54, 4.677, 5.5], [1.54, 7.791, 5.5], [-1.574, 1.564, 5.5], [-6.245, 3.12, 5.794], [-6.245, 6.233, 5.794], [-6.245, 9.346, 5.794], [-3.132, 3.12, 5.794], [-3.132, 6.233, 5.794], [-3.132, 9.346, 5.794], [-0.018, 0.006, 5.794], [-0.018, 3.12, 5.794], [-0.018, 6.233, 5.794], [-0.018, 9.346, 5.794], [-6.227, 3.114, 7.846], [-6.227, 6.227, 7.846], [-6.227, 9.34, 7.846], [-3.113, 3.114, 7.846], [-3.113, 6.227, 7.846], [-3.114, 9.34, 7.846], [0.0, 0.0, 7.846], [0.0, 3.114, 7.846], [0.0, 6.227, 7.846], [0.0, 9.34, 7.846], [-4.67, 4.67, 7.847], [-4.67, 7.784, 7.847], [-4.67, 10.897, 7.847], [-1.557, 4.67, 7.847], [-1.557, 7.784, 7.847], [-4.67, 1.557, 7.847], [-7.784, 4.67, 7.847], [1.557, 4.67, 7.847], [1.557, 7.784, 7.847], [-1.557, 1.557, 7.847], [-4.743, 4.662, 10.095], [-4.577, 7.803, 10.14], [-4.696, 10.797, 10.126], [-1.532, 4.783, 10.133], [-1.661, 7.779, 10.131], [-4.616, 1.585, 10.084], [-7.797, 4.777, 10.088], [1.398, 4.679, 10.098], [1.705, 7.796, 10.081], [-1.552, 1.472, 10.081], [-6.323, 3.096, 10.021], [-6.256, 6.384, 10.019], [-6.246, 9.169, 10.105], [-3.041, 3.155, 10.033], [-3.179, 6.145, 10.025], [-3.053, 9.426, 10.018], [0.169, -0.017, 10.046], [-0.178, 3.142, 10.048], [0.004, 6.426, 10.111], [0.012, 9.208, 10.031], [-6.229, 3.104, 12.078], [-6.304, 6.243, 12.08], [-6.182, 9.356, 12.322], [-3.112, 3.118, 12.081], [-3.184, 6.216, 12.134], [-3.021, 9.39, 12.092], [-9.259, 3.106, 12.083], [-0.088, 3.114, 12.099], [-0.04, 6.237, 12.34], [0.059, 9.348, 12.066], [-4.83, 4.723, 12.533], [-4.639, 7.781, 12.532], [-4.497, 10.87, 12.61], [-1.679, 4.712, 12.55], [-1.595, 7.814, 12.541], [-4.52, 1.534, 12.631], [-7.86, 4.712, 12.627], [-7.818, 7.76, 12.406], [1.59, 7.791, 12.387], [-1.509, 1.522, 12.658], [-6.414, 9.161, 14.478], [-7.732, 11.726, 14.955], [-10.385, 11.936, 14.945], [-13.054, 12.07, 14.904], [-6.264, 13.96, 15.036], [-9.005, 14.155, 15.023], [-11.732, 14.38, 15.019], [-5.078, 11.51, 15.037], [-4.792, 16.224, 14.997], [-7.509, 16.364, 15.009], [-10.189, 16.618, 14.932], [-3.546, 13.751, 14.996], [-6.084, 18.7, 14.508], [-8.771, 18.921, 14.936], [-11.455, 19.098, 14.948], [-5.076, 9.836, 17.022], [-6.322, 12.367, 17.169], [-8.995, 12.563, 17.156], [-11.694, 12.756, 17.106], [-4.836, 14.656, 17.133], [-7.547, 14.862, 17.155], [-10.261, 15.065, 17.139], [-12.962, 15.259, 17.17], [-3.388, 16.968, 17.043], [-6.082, 17.192, 17.06], [-8.777, 17.362, 17.099], [-11.47, 17.552, 17.107], [-7.745, 10.057, 16.945], [-10.427, 10.275, 16.986], [-10.033, 19.837, 17.062], [-6.46, 9.171, 19.384], [-7.705, 11.662, 19.384], [-10.404, 11.869, 19.384], [-13.102, 12.077, 19.384], [-6.252, 13.945, 19.384], [-8.951, 14.152, 19.384], [-11.649, 14.36, 19.384], [-5.007, 11.454, 19.384], [-4.799, 16.228, 19.384], [-7.498, 16.436, 19.384], [-10.196, 16.643, 19.384], [-3.554, 13.737, 19.384], [-6.045, 18.719, 19.384], [-8.743, 18.926, 19.384], [-11.442, 19.134, 19.384], [-5.076, 9.863, 21.608], [-6.322, 12.354, 21.608], [-9.02, 12.561, 21.608], [-11.718, 12.769, 21.608], [-4.869, 14.637, 21.608], [-7.567, 14.844, 21.608], [-10.265, 15.052, 21.608], [-12.964, 15.26, 21.608], [-3.416, 16.92, 21.608], [-6.114, 17.128, 21.608], [-8.812, 17.335, 21.608], [-11.511, 17.543, 21.608], [-7.775, 10.07, 21.608], [-10.473, 10.278, 21.608], [-10.058, 19.826, 21.608]]}, "notes_on_the_results": {"warnings": ["The ceramic's highest atom, from which the height is taken, is one Nb that stands 0.25 Å higher than the top of the bare face. It needn't have risen alone."]}, "run_times": ["search of a film's placings with PET-MAD (140 atoms): 214 s on 16 vCPUs (AMD EPYC).", "r²SCAN+rVV10 relaxation of a slab, 6 runs (60 to 140 atoms): 53 to 1,762 s each on 16 vCPUs (AMD EPYC, Intel Xeon)."]}